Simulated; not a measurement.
{"formula": "CdV2O4", "space_group": "I4_1/a", "property": "band gap and magnetic moments under pressure", "method": {"name": "r²SCAN+U (U = 1 eV on V), from cells of slightly less and more volume with the shape and atoms relaxed, at 0 K", "program": "dft", "known_error": "In our tests of r²SCAN on nine mostly stiff crystals without moments, the gap's dE/d ln V was on average 1.0 eV from the measured one and its dE/dP 7 meV per GPa, though a soft crystal's error per GPa can be many times that, and those tests say nothing of a magnet's slopes."}, "notes": ["The remaining notes are on the crystal's structure and ground state.", "In our tests on oxides, the gap in r²SCAN with a U missed measured ones by 0.5 eV on average, and was about as often too wide as too narrow.", "r²SCAN+U can choose the wrong magnetic order, or give one to a crystal that really has none.", "With a U, an order of the d orbitals can distort a crystal far more than it really does."], "caution": "Some of these results are doubtful; see the notes after them.", "values": {"gap_slope_with_pressure_meV_per_GPa": null, "gap_slope_with_log_volume_eV": null, "least_direct_gap_slope_with_log_volume_eV": 0.64, "log_moment_slope_with_log_volume": 0.19, "hydrostatic_bulk_modulus_GPa": 173}, "structure": {"origin_choice": 2, "cell": {"a": 6.232, "c": 8.508}, "sites": [["Cd", "4a", 0, 0.25, 0.125], ["V", "8d", 0, 0, 0.5], ["O", "16f", 0.0096, 0.0369, 0.735]], "relaxed_in": "r²SCAN+U (U = 1 eV on V)", "starting_structure": "a measured one from the Crystallography Open Database"}, "ground_state": {"method": "r²SCAN+U", "program": "dft", "energy_above_hull_meV_per_atom": 0, "band_gap_eV": 1.41, "magnetic_order": "antiferromagnetic", "kind_of_order_is_decided_in_this_method": false}, "notes_on_the_results": {"notes": ["With 2% less and more volume (steps of 0.02 in ln V), and the shape and atoms relaxed, in the same magnetic order, the pressure changes by +3.60 and −3.32 GPa, which is a bulk modulus of 173 GPa. Each 1% of volume changes a by 0.27% and c by 0.47%.", "The r²SCAN+U gap changes by −12 meV when squeezed and by +4 meV when stretched. Those make no single slope, as the bottom of the conduction bands moves to another k-point when squeezed. The squeezed side alone gives a dE/d ln V of 0.59 eV and the stretched side 0.18, and neither counts as a result.", "The least direct gap changes by −13 meV when squeezed and by +13 meV when stretched, so its dE/d ln V is 0.64 eV and its dE/dP is −3.7 meV per GPa.", "The integral of the spin density's size, which is 0.58 μB per atom, changes by −0.37% when squeezed and by +0.37% when stretched, so d ln m/d ln V is 0.19.", "A slope of under 1 eV in the volume is within the method's error, so even its sign is unsure.", "The remaining notes are on the crystal's structure and ground state.", "The crystal's relaxation began in space group Fd-3m with 14 atoms in the primitive cell, and didn't keep that symmetry."]}, "run_times": {"this_property": ["r²SCAN+U relaxation in a fixed cell, 9 runs (28 atoms, 108 k-points, spin-polarised): from 40 s (1 step) to 1.9 min (5 steps) on 16 vCPUs (AMD EPYC), summing to 12 min.", "r²SCAN+U single point with band energies, 3 runs (28 atoms, 108 k-points, bands at 54 k-points, spin-polarised): 52 to 66 s each on 16 vCPUs (AMD EPYC), summing to 3.0 min.", "Together these used 3.9 vCPU-hours."]}}